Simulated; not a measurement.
{"formula": "ZnSe2", "space_group": "Pa-3", "property": "surface energy and band edges", "of": {"face": "(1 1 0)", "termination": "Se, with Zn2Se2 at 0.97 Å beneath it as cut"}, "method": {"name": "r²SCAN on a slab, with HSE06 for the band edges that are marked so", "program": "dft", "known_error": "In our tests on ten faces, ionisation energies were on average 0.4 eV off in HSE06 and 0.8 in r²SCAN, and up to 1.1 and 1.7 too low (MgO), and seven faces' affinities 0.3 and 0.4 eV off on average, and up to 0.9 and 1.2; the surface energy is untested."}, "notes": ["The cut breaks 14.2 Zn–Se (2.65 Å) bonds per nm², for the two new faces together.", "The slab is bare and stoichiometric. A learned potential (PET-OMat) chose its cut and starting positions, from which r²SCAN relaxed it, with its middle held. A reconstruction may have been missed.", "The remaining notes are on the crystal's structure and ground state.", "The gap in r²SCAN is typically 20 to 30% too narrow, by our tests."], "structure": {"cell": {"a": 6.307}, "sites": [["Zn", "4a", 0, 0, 0], ["Se", "8c", 0.3917, 0.3917, 0.3917]], "relaxed_in": "r²SCAN", "starting_structure": "a calculated one from the Materials Project", "slab": {"atoms": 60, "thickness_A": 22.3, "surface_cell": {"a": 6.31, "b": 8.92, "gamma": 90.0}}}, "values": {"surface_energy_J_per_m2": 0.43, "ionisation_energy_eV": 5.2, "electron_affinity_eV": 4.05, "ionisation_energy_hse06_eV": 5.51, "electron_affinity_hse06_eV": 3.85, "gap_at_face_eV": 1.14, "tensile_surface_stress_averaged_over_directions_N_per_m": 1.1, "outer_atoms_move_out_from_slab_middle_A": {"Se": 0.12}}, "ground_state": {"method": "r²SCAN", "program": "dft", "energy_above_hull_meV_per_atom": 135, "magnetic_order": "none"}, "notes_on_the_results": {"notes": ["Another cut of this face gives 0.36 J/m², as the mean of its two sides."]}, "run_times": {"this_property": ["The learned potential PET-OMat, first guess at the structure, which DFT may not use (12 atoms): 8 s on 4 vCPUs (AMD EPYC).", "The learned potential PET-OMat, screening and relaxations of candidate slabs, 3 runs (at most 128 atoms): from 44 s (1 face) to 5.9 min (9 faces) on 16 vCPUs (Intel Xeon), summing to 8.2 min.", "r²SCAN relaxation in a fixed cell, 8 runs (cell with vacuum): from 14 s (24 atoms, 9 k-points, 4 steps) to 2.1 min (48 atoms, 6 k-points, 6 steps) on 16 vCPUs (Intel Xeon), summing to 8.4 min.", "r²SCAN single point, 9 runs: from 4 s (12 atoms, 4×4×4 k-mesh) to 75 s (24 atoms, 16 k-points, cell with vacuum) on 4 vCPUs, summing to 5.5 min.", "r²SCAN single point, 7 runs (cell with vacuum): from 39 s (48 atoms, 8 k-points) to 80 s (72 atoms, 8 k-points) on 16 vCPUs, summing to 7.3 min.", "r²SCAN single point with band energies, 4 runs (cell with vacuum): from 99 s (36 atoms, 16 k-points, bands at 16 k-points) to 3.2 min (72 atoms, 8 k-points, bands at 14 k-points) on 16 vCPUs (Intel Xeon), summing to 10 min.", "r²SCAN single point with band energies, 2 runs (12 atoms, bands at 1 k-point): 8 s (32 k-points) and 9 s (54 k-points) on 4 vCPUs (Intel Xeon).", "HSE06 single point with band energies (12 atoms, 54 k-points, bands at 1 k-point): 32 s on 16 vCPUs (Intel Xeon).", "HSE06 single point, 4 runs (cell with vacuum): from 46 s (36 atoms, 4 k-points) to 2.9 min (48 atoms, 2 k-points) on 16 vCPUs, summing to 6.1 min.", "Together these used 11 vCPU-hours.", "These runs were for 4 cuts of its faces together."]}}